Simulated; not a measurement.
{"formula": "CuSO4·3H2O", "space_group": "Cc", "property": "magnetic ordering temperature, exchange couplings and magnons", "method": {"name": "r²SCAN+U (U = 3 eV on Cu) fit to collinear orders' energies, with a classical Monte Carlo", "program": "The DFT code and UppASD 6.0.2", "known_error": "Our tests had too few crystals with such spins to give its error."}, "notes": ["These values belong to the calculated collinear order, which may well not be the real one, and another order would have others.", "The couplings are from the energies of collinear orders, with the relaxed crystal held. 19 runs were made, in cells of up to 60 atoms. The k-meshes have 24 to 45 points.", "Without a U, this fit gave KCuF₃ five times its measured temperature, so with spins on Cu its temperatures may be far too high.", "The model leaves out anisotropy, which can hold a collinear order against a small gain.", "The Curie–Weiss temperature is much rougher than an ordering temperature, and can have the wrong sign where couplings compete.", "A coupling's neighbours are the number of such pairs that an atom of its first site has, on average.", "With the same couplings, quantum spins S would have mean-field and Curie–Weiss temperatures (S + 1)/S times as large as these classical ones.", "With a U the couplings and magnons may still be too strong. Classical spins order too low, which can hide that in the temperature.", "The remaining notes are on the crystal's structure and ground state.", "In our tests on ten oxides and oxychlorides of divalent Cu, the gap in r²SCAN with a U missed measured ones by 0.4 eV on average, and was from 1.0 too narrow to 0.4 too wide.", "r²SCAN+U can choose the wrong magnetic order, or give one to a crystal that really has none."], "caution": "Some of these results are doubtful; see the notes after them.", "values": {"curie_temperature_K": null, "mean_field_temperature_K": null, "curie_weiss_temperature_K": -0.39, "model_keeps_the_order": false, "magnon_bandwidth_meV": null, "mean_spins_with_what_they_induce_μB": {"Cu": 1.0}, "chief_couplings": [{"pair": "Cu–Cu", "distance_Å": 5.08, "neighbours": 2, "J_meV": 0.0}, {"pair": "Cu–Cu", "distance_Å": 5.31, "neighbours": 2, "J_meV": 0.0}, {"pair": "Cu–Cu", "distance_Å": 5.52, "neighbours": 2, "J_meV": 0.03}, {"pair": "Cu–Cu", "distance_Å": 5.69, "neighbours": 2, "J_meV": 0.02}, {"pair": "Cu–Cu", "distance_Å": 7.08, "neighbours": 2, "J_meV": 0.0}, {"pair": "Cu–Cu", "distance_Å": 7.22, "neighbours": 2, "J_meV": 0.0}, {"pair": "Cu–Cu", "distance_Å": 7.37, "neighbours": 2, "J_meV": -0.1}, {"pair": "Cu–Cu", "distance_Å": 8.74, "neighbours": 2, "J_meV": 0.0}]}, "structure": {"cell": {"a": 5.518, "b": 13.041, "c": 7.368, "beta": 95.93}, "sites": [["Cu", "4a", 0, 0.1343, 0], ["H", "4a", 0.0585, 0.333, 0.5277], ["H", "4a", 0.0837, 0.1029, 0.3503], ["H", "4a", 0.1974, 0.3101, 0.723], ["H", "4a", 0.2371, 0.1969, 0.2868], ["H", "4a", 0.3461, 0.0829, 0.7903], ["H", "4a", 0.381, 0.0288, 0.9837], ["S", "4a", 0.2399, 0.3864, 0.0827], ["O", "4a", 0.0208, 0.4454, 0.1172], ["O", "4a", 0.1713, 0.1297, 0.2504], ["O", "4a", 0.179, 0.3039, 0.9492], ["O", "4a", 0.211, 0.3065, 0.5905], ["O", "4a", 0.3121, 0.0909, 0.9182], ["O", "4a", 0.3373, 0.3343, 0.2566], ["O", "4a", 0.4258, 0.4551, 0.0181]], "relaxed_in": "r²SCAN+U (U = 3 eV on Cu)", "starting_structure": "a measured one from the Crystallography Open Database"}, "ground_state": {"method": "r²SCAN+U", "program": "dft", "energy_above_hull_meV_per_atom": 0, "magnetic_order": "ferromagnetic", "kind_of_order_is_decided_in_this_method": false}, "notes_on_the_results": {"notes": ["They are fitted to E = −Σ J e·e over pairs of unit vectors, so a positive J favours parallel spins. There are 9 couplings, out to 8.7 Å, which take in those of longer bonds. Of the couplings, 1 is too small to tell from none, and taken as none. The fit has no separate term for one bond within that reach, at 7.78 Å, so its coupling is either missing or taken in by others. The fit misses the energies by 0.00 meV per spin, where those energies span 0.25 meV per spin. One of the orders lies 0.18 meV per spin below the calculated order.", "All of one atom's couplings add up to: Cu −0.10 meV.", "Cooled in UppASD, the model ends in a spiral or canted state, 0.18 meV per spin below this order. In that state the Cu–Cu pairs at 5.69 Å that are parallel in this order have a mean cosine of +0.21, and the Cu–Cu pairs at 7.37 Å that are parallel in this order have a mean cosine of −1.00.", "In a classical Monte Carlo (UppASD) the cooled state orders at 0.43 K, against 1.0 K in mean field. Since that state isn't the collinear order that was calculated, neither of its temperatures is given as a value. In one direction its order has next to no stiffness, since its layers or chains are hardly coupled or since couplings cancel, and a lone layer or chain of such spins never quite orders. So the Monte Carlo's figure is only an estimate: the temperature at which the order spreads across the finite sample that was simulated, or across one of its layers. Whether and where the real crystal orders would depend on its anisotropy and on quantum fluctuations, which are left out.", "The remaining notes are on the crystal's structure and ground state.", "The magnetic order is undecided, since the lowest states are too close to rank with confidence.", "The gap depends on the order: in r²SCAN+U and on the same k-points, another state, with opposed spins and no net moment, has a gap that is 0.11 eV wider."]}, "run_times": {"this_property": ["r²SCAN+U single point, 19 runs (spin-polarised): from 13 s (30 atoms, 45 k-points) to 42 s (60 atoms, 24 k-points) on 16 vCPUs (AMD EPYC), summing to 9.0 min.", "UppASD, classical Heisenberg Monte Carlo temperature scan with the model's ground state (2 spins and 16 couplings per cell, supercells of some thousands of spins): 82 s on 16 vCPUs (AMD EPYC).", "Together these used 2.8 vCPU-hours."]}}